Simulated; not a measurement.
{"series": "The intrinsic stacking fault on (1 1 1) in fcc Au, by biaxial strain", "what_changes": "the biaxial strain", "about": "These values are gathered from the members' own records, and the series may have further members that aren't given here. A pair of members is compared in the methods that have both. The methods disagree on it if two put it in opposite orders, each by more than any stated margin, and it's otherwise too close to tell if one is within that margin. Signs are counted likewise. A percentage is null where the mean size is within the margin. Agreement between methods doesn't show that they're right.", "quantities": [{"quantity": "the fault's energy, in mJ/m²", "methods_and_checks": [{"for": ["−2% of biaxial strain", "+2% of biaxial strain"], "about": "r²SCAN relaxed a member in the DFT code, with plane waves and PAW, and any other functional is a single point on that structure, scaled to its own volume but for HSE06 and TASK. The strain lies in the fault's plane, and the crystal is free along the normal. Against measured intrinsic faults in eight fcc metals, three of them from compilations, the median error was 7% (11 mJ/m²) in r²SCAN, 9% in PBEsol and 21% in RPBE. Other stackings weren't checked, nor any hcp metal but Co. The effect of strain or of carriers hasn't been checked against measurements."}, {"for": ["none"], "about": "r²SCAN relaxed a member in the DFT code, with plane waves and PAW, and any other functional is a single point on that structure, scaled to its own volume but for HSE06 and TASK. Against measured intrinsic faults in eight fcc metals, three of them from compilations, the median error was 7% (11 mJ/m²) in r²SCAN, 9% in PBEsol and 21% in RPBE. Other stackings weren't checked, nor any hcp metal but Co."}], "members": [{"member": "−2% of biaxial strain", "r2SCAN": 6.4, "PBEsol": 5.1, "RPBE": 5.6, "LDA": 2.7}, {"member": "none", "r2SCAN": 30.8, "PBEsol": 32.4, "RPBE": 25.1, "LDA": 33.2}, {"member": "+2% of biaxial strain", "r2SCAN": 66.8, "PBEsol": 72.0, "RPBE": 53.2, "LDA": 78.3}], "agreement": {"margin": 2.0, "all methods": {"on_each_member's_sign": {"agree": 3, "disagree": 0}, "on_each_pair's_order": {"agree": 3, "disagree": 0}}, "PBEsol against r2SCAN": {"on_each_member's_sign": {"agree": 3, "disagree": 0}, "on_each_pair's_order": {"agree": 3, "disagree": 0}, "mean_difference": 1.83, "mean_absolute_difference_as_percent_of_the_mean_size": 7.8, "mean_absolute_difference_in_changes_between_members_as_percent_of_their_mean_size": 10.8}, "RPBE against r2SCAN": {"on_each_member's_sign": {"agree": 3, "disagree": 0}, "on_each_pair's_order": {"agree": 3, "disagree": 0}, "mean_difference": -6.7, "mean_absolute_difference_as_percent_of_the_mean_size": 19.3, "mean_absolute_difference_in_changes_between_members_as_percent_of_their_mean_size": 21.2}, "LDA against r2SCAN": {"on_each_member's_sign": {"agree": 3, "disagree": 0}, "on_each_pair's_order": {"agree": 3, "disagree": 0}, "mean_difference": 3.4, "mean_absolute_difference_as_percent_of_the_mean_size": 16.9, "mean_absolute_difference_in_changes_between_members_as_percent_of_their_mean_size": 25.2}}}]}